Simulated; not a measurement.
{"formula": "CuScOS", "space_group": "P222_1", "property": "refractive index and optical absorption", "method": {"name": "r²SCAN by independent particles, moved to HSE06's gap, without excitons, local fields, phonons or spin–orbit coupling", "program": "dft", "known_error": "In our tests on 54 crystals with direct gaps over 1.2 eV, it missed the refractive index measured below the gap by 3% on average, while Abbe numbers were about a quarter too high, and absorption near the edge was often only half the measured."}, "notes": ["The onsets share the error of HSE06's gap. In our tests on 80 compounds of Cu or Ag, HSE06 missed the measured gap by 0.35 eV on average, and was usually too narrow.", "Coordinates of k are in the reciprocal axes of the conventional cell.", "The remaining notes are on the crystal's structure and ground state.", "r²SCAN puts Cu's and Ag's filled d levels too high, so such a compound's gap is typically 0.6 to 1.1 eV too narrow, and can close."], "structure": {"cell": {"a": 5.293, "b": 9.958, "c": 5.292}, "sites": [["Cu", "2a", 0.277, 0, 0], ["Cu", "2c", 0, 0.1954, 0.25], ["Sc", "2c", 0, 0.5963, 0.25], ["Sc", "2d", 0.5, 0.4037, 0.25], ["O", "2b", 0.2481, 0.5, 0], ["O", "2b", 0.7488, 0.5, 0], ["S", "4e", 0.2822, 0.2129, 0.9685]], "relaxed_in": "r²SCAN", "starting_structure": "a calculated one from the Open Quantum Materials Database"}, "values": {"refractive_index_at_long_wavelengths": 2.3, "electronic_permittivity": 5.29, "refractive_index_at_589_nm": 2.44, "refractive_index_at_589_nm_by_polarisation": {"along a": 2.43, "along b": 2.48, "along c": 2.42}, "birefringence_at_long_wavelengths": 0.073, "birefringence_at_589_nm": 0.063, "abbe_number": null, "onset_of_direct_absorption_at_1_per_μm_eV": 2.86, "onset_above_band_gap_eV": 0.31, "onset_of_direct_absorption_at_10_per_μm_eV": 3.37, "direct_absorption_at_589_nm_per_μm": 0, "efficiency_of_an_ideal_solar_cell_0.5_μm_thick_by_direct_absorption_percent": 5.6}, "ground_state": {"method": "r²SCAN", "program": "dft", "energy_above_hull_meV_per_atom": 123, "magnetic_order": "none"}, "notes_on_the_results": {"notes": ["Every transition is moved up by 0.98 eV, which makes the least direct gap 2.66 eV, as in HSE06. The band gap in HSE06 is 2.55 eV, and without phonons nothing is absorbed between the two.", "The transition across r²SCAN's least direct gap, at the zone-boundary point k = (0, 0.5, 0), is forbidden or nearly so: its Kane energy 2|p|²/m is under 0.01 eV. The first transition at that point whose mean Kane energy is 1 eV or more lies 0.78 eV higher.", "Some polarisation reaches 1 per μm at 2.83 eV, and at 3.38 eV all of them do, a spread of 0.55 eV. By axis, it is first reached at 2.83 eV along a, 3.38 eV along b and 2.85 eV along c.", "Up to 10 eV, the mean ε₂, smoothed by 0.1 eV, has peaks of 6.4 at 4.3 eV and 6.0 at 7.7 eV.", "The mean index rises by 0.1405 from 656 to 486 nm, for an Abbe number of 10.3, which doesn't count, since the crystal absorbs at or near those wavelengths.", "Sunlight (AM1.5G) offers 5.6 mA/cm² above the band gap of 2.55 eV, of which a film 500 nm thick on a mirror, with no reflection at its front, absorbs 2.7 by direct transitions. With only the radiative loss of a perfect absorber with that gap, a film's efficiency would be 5.6%.", "The remaining notes are on the crystal's structure and ground state.", "The crystal's relaxation began in space group P2_1 with 16 atoms in the primitive cell, and ended within 0.03 Å of the higher symmetry of space group P222_1."]}, "run_times": {"this_property": ["HSE06 single point (16 atoms, 36 k-points): 14 s on 16 vCPUs (AMD EPYC).", "r²SCAN single point with independent-particle optics (16 atoms, 64 k-points, 160 bands, k·p interpolation between the k-points): 2.6 min on 4 vCPUs (AMD EPYC).", "r²SCAN single point with independent-particle optics (16 atoms, 64 k-points, 1 k-point for the optics, 45 empty bands): 65 s on 4 vCPUs (AMD EPYC).", "Together these used 18 vCPU-minutes."]}}